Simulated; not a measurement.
{"formula": "RuSi", "space_group": "Pm-3m", "property": "dilute substitutional solute", "of": {"solute": "Fe"}, "method": {"name": "r²SCAN supercell, relaxed in a fixed cell and corrected for its strain", "program": "dft", "known_error": "In pure non-magnetic metals, plain r²SCAN missed 22 measured heats of solution by 0.13 eV on average and up to 0.5, 32 changes of volume by 0.6 Å³ and up to 3.8, with transition metals' the worst, and 18 bindings with a vacancy by 0.07 eV and up to 0.2, and all three heats at saturation were 0.3 to 0.7 eV too high; no compound was checked."}, "notes": ["One atom of Fe took the place of one of Si or Ru in a supercell of 64 atoms that repeats every 10.1 Å, and the atoms were relaxed in the fixed cell. Each of two unlike sites was calculated.", "The remaining notes are on the crystal's structure and ground state.", "A real form can lie above another if it is made at high pressure or temperature. DFT can also misrank two forms, as r²SCAN puts rutile above anatase, and hcp Co above bcc."], "values": {"replaces": "Si", "heat_of_solution_from_its_element_eV": -0.67, "chemical_potential_of_the_replaced_atom_for_that_heat_from_its_element_eV": -1.3, "heat_of_solution_at_saturation_eV": 0.0, "change_of_volume_Å3_per_solute_atom": 0.7, "solute_moment_μB": 3.3}, "structure": {"cell": {"a": 2.913}, "sites": [["Ru", "1a", 0, 0, 0], ["Si", "1b", 0.5, 0.5, 0.5]], "relaxed_in": "r²SCAN", "starting_structure": "a calculated one from the Materials Project"}, "ground_state": {"method": "r²SCAN", "program": "dft", "energy_above_hull_meV_per_atom": 10, "magnetic_order": "none"}, "notes_on_the_results": {"notes": ["Its heat of solution on Si is −0.67 eV, counted from ferromagnetic bcc Fe (space group Im-3m), so dissolving it gives off heat. That is for the growth of the host that favours the solute most, with a chemical potential, counted from the element at 0 K, of −1.30 eV for Si, in equilibrium with elemental Ru. The heat would be 0.33 eV on Ru, in the growth that favours each. So those differences needn't be site preferences. The Fe prefers the site of Si to that of Ru by 1.79 eV where the host is grown poorest in Si, and the site of Si to that of Ru by 0.23 eV where it is poorest in Ru. At saturation the heat on Si is 0.00 eV, with chemical potentials, counted from the elements at 0 K, of −0.06 eV for Fe and −0.69 eV for Si, in equilibrium with solid FeRu₄Si₃ from our own calculations. That heat depends on how stable solid FeRu₄Si₃ really is, for which only a predicted structure was used. With little or no cost even then, it may dissolve far beyond the dilute limit, or form a compound that isn't listed. r²SCAN puts the magnetic metal Fe too low in energy beside many of its compounds, so a heat that is counted from it may be some tenths of an eV too high, above all where the solute loses its moment.", "With the Fe on Si, relaxing moves the nearest atoms: 8 Ru by 0.04 Å outwards; 6 Si by 0.04 Å inwards. The Fe stays on the site, and as nearest neighbours has 8 Ru at 2.57 Å and 6 Si at 2.88 Å. By the cell's stress and the host's bulk modulus, each atom of Fe would swell the crystal by 0.7 Å³, or 5% of a mean atom's volume. The Fe has a moment of 3.32 μB. A real solute's may fluctuate or be screened, which this calculation can't show, and its size and heat depend on it. The cell has a net moment of 4.27 μB, along the solute's. The host's largest moments, up to 0.11 μB, are on 8 Ru at 2.5 Å from the solute's site.", "On Ru the Fe would change the volume by −3.7 Å³, has next to no moment, and has 8 Si at 2.47 Å and 6 Ru at 2.89 Å.", "No site between the atoms was calculated. Each cell was relaxed again after the Fe had been pushed 0.3 Å off its place, so that no symmetry could hold it. That gained no more than 0.02 eV. A lower form may still have been missed. Zero-point motion and the entropy of vibrations are left out.", "The remaining notes are on the crystal's structure and ground state.", "The crystal lies 10 meV per atom above another structure of this formula, one from the Materials Project in space group P2_13."]}, "run_times": {"this_property": ["Choice of a supercell: 3 s on 16 vCPUs (AMD EPYC).", "r²SCAN single point, 3 runs (2 atoms, 6,912 k-points): 5 to 6 s each on 4 vCPUs (AMD EPYC), summing to 16 s.", "r²SCAN single point, 4 runs (64 atoms): from 21 s (3×3×3 k-mesh, spin-polarised) to 75 s (6×6×6 k-mesh, spin-polarised) on 16 vCPUs (AMD EPYC), summing to 2.9 min.", "r²SCAN relaxation in a fixed cell, 9 runs (64 atoms, 3×3×3 k-mesh): from 17 s (3 steps) to 3.6 min (spin-polarised, 5 steps) on 16 vCPUs (AMD EPYC), summing to 8.7 min.", "Together these used 3.1 vCPU-hours.", "Its runs, timed or not, include those on the perfect crystal, but not any shared ones behind its elements' energies and its competing phases."]}}